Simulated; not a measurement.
{"formula": "Cu2MnAl", "space_group": "Fm-3m", "property": "dilute substitutional solute", "of": {"solute": "Sb"}, "method": {"name": "r²SCAN supercell, relaxed in a fixed cell and corrected for its strain", "program": "dft", "known_error": "In pure non-magnetic metals, plain r²SCAN missed 22 measured heats of solution by 0.13 eV on average and up to 0.5, 32 changes of volume by 0.6 Å³ and up to 3.8, with transition metals' the worst, and 18 bindings with a vacancy by 0.07 eV and up to 0.2, and all three heats at saturation were 0.3 to 0.7 eV too high; no compound was checked; no magnet was checked in this functional."}, "notes": ["One atom of Sb took the place of one of Al or Mn or Cu in a ferromagnetic supercell of 64 atoms that repeats every 10.2 Å, and the atoms were relaxed in the fixed cell. Each of three unlike sites was calculated.", "The remaining notes are on the crystal's structure and ground state.", "r²SCAN can give a metal moments that are too large, or that the real one lacks, and can choose the wrong order."], "values": {"replaces": "Al", "heat_of_solution_from_its_element_eV": 0.8, "chemical_potential_of_the_replaced_atom_for_that_heat_from_its_element_eV": -0.54, "heat_of_solution_at_saturation_eV": 1.08, "change_of_volume_Å3_per_solute_atom": 9.6}, "structure": {"cell": {"a": 5.907}, "sites": [["Cu", "8c", 0.25, 0.25, 0.25], ["Mn", "4a", 0, 0, 0], ["Al", "4b", 0.5, 0.5, 0.5]], "relaxed_in": "r²SCAN", "starting_structure": "a measured one from the Crystallography Open Database"}, "ground_state": {"method": "r²SCAN", "program": "dft", "energy_above_hull_meV_per_atom": 0, "magnetic_order": "ferromagnetic"}, "notes_on_the_results": {"notes": ["Its heat of solution on Al is 0.80 eV, counted from rhombohedral Sb (space group R-3m). That is for the growth of the host that favours the solute most, with a chemical potential, counted from the element at 0 K, of −0.54 eV for Al, in equilibrium with solid Cu₉Al₄ from the Materials Project and solid Mn₂Cu₃Al from the Materials Project. The heat would be 1.94 eV on Mn and 1.95 eV on Cu, in the growth that favours each. So those differences needn't be site preferences. The Sb prefers the site of Al to that of Mn by 1.15 eV where the host is grown poorest in Al, and the site of Al to that of Mn by 1.05 eV where it is poorest in Mn or Cu. At saturation the heat on Al is 1.08 eV, with chemical potentials, counted from the elements at 0 K, of −0.29 eV for Sb and −0.54 eV for Al, in equilibrium with solid Cu₉Al₄ from the Materials Project, solid Mn₂Cu₃Al from the Materials Project and solid MnSb from the Materials Project. The higher the heat at saturation, the less dissolves.", "With the Sb on Al, relaxing moves the nearest atoms: 8 Cu by 0.09 Å outwards; 6 Mn by 0.03 Å outwards. The Sb stays on the site, and as nearest neighbours has 8 Cu at 2.65 Å and 6 Mn at 2.98 Å. By the cell's stress and the host's bulk modulus, each atom of Sb would swell the crystal by 9.6 Å³, or 74% of a mean atom's volume. For the fixed cell's strain, 0.03 eV has been taken off its energy there. For a large misfit, larger cells changed the heats by up to 0.2 eV in our three tests, and may change them by more. The Sb has next to no moment. It changes the crystal's net moment by +0.37 μB.", "On Mn the Sb would change the volume by +11.6 Å³, and has 8 Cu at 2.64 Å and 6 Al at 3.03 Å. On Cu it would change the volume by +15.5 Å³, and has 4 Mn at 2.64 Å, 4 Al at 2.75 Å and 6 Cu at 2.99 Å.", "No site between the atoms was calculated. Each cell was relaxed again after the Sb had been pushed 0.3 Å off its place, so that no symmetry could hold it. That gained no more than 0.02 eV. A lower form may still have been missed. Zero-point motion and the entropy of vibrations are left out."]}, "run_times": {"this_property": ["Choice of a supercell: 3 s on 16 vCPUs (AMD EPYC).", "r²SCAN single point, 3 runs (4 atoms, 3,456 k-points, spin-polarised): 12 to 14 s each on 4 vCPUs (AMD EPYC), summing to 38 s.", "r²SCAN single point, 3 runs (64 atoms, 6×6×6 k-mesh, spin-polarised): 94 s to 3.1 min each on 16 vCPUs (AMD EPYC), summing to 6.8 min.", "r²SCAN relaxation in a fixed cell, 9 runs (64 atoms, 3×3×3 k-mesh, spin-polarised): from 28 s to 3.4 min (both of those: 4 steps) on 16 vCPUs (AMD EPYC), summing to 14 min.", "Together these used 5.6 vCPU-hours.", "Its runs, timed or not, include those on the perfect crystal, but not any shared ones behind its elements' energies and its competing phases."]}}